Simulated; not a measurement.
{"formula": "La3MoO7", "space_group": "Pmn2_1", "property": "surface energy and band edges", "of": {"face": "(1 0 1)", "terminations": ["half a plane of O, with O at 0.13 Å, O at 0.30 Å and O at 0.63 Å beneath it as cut", "half a plane of O, with 2 O at 1.40 Å beneath it as cut"]}, "method": {"name": "r²SCAN+U (U = 2.7 eV on Mo) on a slab", "program": "dft"}, "notes": ["Those differ slightly, which adds to the error of any difference between the runs, and can by itself fail a check.", "The cut leaves half of one plane on each side, and a face that ends in a whole plane can have very different values.", "The slab's two sides differ, so its energy and stress are their means, and any pair of numbers is in the order of the terminations.", "With a U, the d or f electrons at a face may have several states, and no other was sought.", "The slab is bare and stoichiometric. A learned potential (PET-OMat) chose its cut.", "The remaining notes are on the crystal's structure and ground state.", "The gap in r²SCAN+U may be too narrow, but a U on Mo or W can also open a gap in a crystal that is really a metal.", "r²SCAN+U can choose the wrong magnetic order, or give one to a crystal that really has none.", "A U can give moments to a compound with one d electron that really has none, as it does the metal SrVO₃, and VO₂, whose ions really pair.", "With a U, an order of the d orbitals can distort a crystal far more than it really does."], "caution": "Some of these results are doubtful; see the notes after them.", "structure": {"cell": {"a": 11.149, "b": 7.716, "c": 7.625}, "sites": [["La", "2a", 0, 0.2414, 0], ["La", "2a", 0, 0.7419, 0.0624], ["La", "4b", 0.2216, 0.499, 0.73], ["La", "4b", 0.2244, 0.9982, 0.3407], ["Mo", "2a", 0, 0.2534, 0.5319], ["Mo", "2a", 0, 0.7527, 0.5366], ["O", "2a", 0, 0.0043, 0.4631], ["O", "2a", 0, 0.5037, 0.6081], ["O", "4b", 0.12, 0.7139, 0.344], ["O", "4b", 0.1214, 0.2148, 0.7324], ["O", "4b", 0.1259, 0.7906, 0.7065], ["O", "4b", 0.1311, 0.4956, 0.0109], ["O", "4b", 0.1316, 0.9974, 0.0641], ["O", "4b", 0.1336, 0.2922, 0.3842]], "relaxed_in": "r²SCAN+U (U = 2.7 eV on Mo)", "starting_structure": "a calculated one from the Materials Project", "slab": {"atoms": 132, "thickness_A": 18.9, "surface_cell": {"a": 7.72, "b": 13.51, "gamma": 90.0}}}, "values": {"mean_surface_energy_J_per_m2": null, "ionisation_energy_eV": null, "electron_affinity_eV": null}, "ground_state": {"method": "r²SCAN+U", "program": "dft", "energy_above_hull_meV_per_atom": 6, "magnetic_order": "ferromagnetic", "kind_of_order_is_decided_in_this_method": false}, "notes_on_the_results": {"notes": ["As cut, the slab has an electric field inside, from a polar cut or from charge that passes between its sides, and it wasn't relaxed. Another termination of this face needn't have one. Such a field tilts a slab's levels, and makes its energy depend on its thickness. So its figures are unreliable, and none is given as a value.", "The cut breaks 12.5 La–O (2.34 to 3.08 Å) and 2.9 Mo–O (1.93 to 2.06 Å) bonds per nm², besides 1.9 La–O (3.23 Å) contacts, for the two new faces together.", "The remaining notes are on the crystal's structure and ground state.", "The crystal's relaxation began in space group Pnma with 44 atoms in the primitive cell, and didn't keep that symmetry.", "The crystal lies 6 meV per atom above another structure of this formula, one from the Materials Project in space group P2_12_12_1.", "The magnetic order is undecided, since the lowest states are too close to rank with confidence.", "The gap depends on the order: in r²SCAN+U and on the same k-points, another state, with opposed spins and no net moment, has a gap that is 0.10 eV wider."], "on_the_method": {"known_error": "None applies, since it gives no value."}}, "run_times": {"this_property": ["The learned potential PET-OMat, first guess at the structure, which DFT may not use (44 atoms): 17 s on 4 vCPUs (AMD EPYC).", "The learned potential PET-OMat, screening and relaxations of candidate slabs, 4 runs: from 5.2 min (at most 96 atoms, 1 face) to 20 min (at most 200 atoms, 7 faces) on 16 vCPUs (Intel Xeon), summing to 48 min.", "r²SCAN+U single point, 4 runs (132 atoms, spin-polarised, cell with vacuum): from 28 min (6 k-points) to 4.3 h (28 k-points) on 32 vCPUs, summing to 7.3 h.", "r²SCAN+U single point, 18 runs (spin-polarised): from 33 s (44 atoms, 24 k-points) to 12 min (132 atoms, 6 k-points, cell with vacuum) on 16 vCPUs (AMD EPYC), summing to 86 min.", "r²SCAN+U relaxation in a fixed cell, 10 runs (spin-polarised): from 4.3 min (44 atoms, 24 k-points, 13 steps) to 25 min (88 atoms, 6 k-points, cell with vacuum, 16 steps) on 16 vCPUs (AMD EPYC), summing to 2.0 h.", "r²SCAN+U relaxation in a fixed cell (132 atoms, 6 k-points, spin-polarised, cell with vacuum, 9 steps): 10 min on 32 vCPUs (AMD EPYC).", "r²SCAN+U single point with band energies, 2 runs (spin-polarised): 34 s (44 atoms, 18 k-points, bands at 1 k-point) and 16 min (132 atoms, 12 k-points, bands at 17 k-points, cell with vacuum) on 16 vCPUs (AMD EPYC).", "HSE06 single point with band energies (44 atoms, 18 k-points, bands at 2 k-points, spin-polarised): 3.2 min on 32 vCPUs (AMD EPYC).", "PBEsol+U single point, 2 runs (44 atoms, 4 k-points, spin-polarised): 26 to 30 s each on 4 vCPUs.", "PBEsol+U search for the lowest filling of the orbitals (44 atoms, 4 k-points, spin-polarised, light settings): 11 min on 4 vCPUs (AMD EPYC).", "HSE06 single point with band energies (44 atoms, 18 k-points, bands at 2 k-points, spin-polarised): 17 min on 32 vCPUs (AMD EPYC).", "Together these used 322 vCPU-hours.", "These runs were for 7 cuts of its faces together."]}}